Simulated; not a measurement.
{"property": "formation energy and charge levels of a defect in a 2D semiconductor or insulator", "host": "monolayer MoS₂ (2H) under 2% biaxial compression", "formula": "MoS2", "defect": "an interstitial of Mo inside the layer", "symbol": "Mo_i", "series": ["Interstitials in monolayer MoS₂ under 2% biaxial compression, with what is put in changing", "Mo_i in monolayer MoS₂, with the biaxial strain changing"], "method": "Plane-wave PAW DFT in our DFT code, on a free-standing monolayer that repeats only in its plane, with no symmetry and no vibrations. r²SCAN+rVV10 made 79 rough relaxations in a cell of 48 sites at one k-point, from different sites, remade bonds, random moves and net spins, and from the lowest neutral shapes among 120 relaxations in the learned potential PET-MAD and in another. r²SCAN+rVV10 relaxed the lowest few at each charge in the main cell of 108 sites at Γ, and HSE06, which has no dispersion here, relaxed the lowest few of those, and each charge's shape at the next. r²SCAN+rVV10 also tried HSE06's lowest. rev-vdW-DF2 relaxed only r²SCAN+rVV10's lowest, or failing that HSE06's. Each of these three functionals has its own lattice, which is strained and held. Forces were brought under 0.025 eV/Å. The charges from −2 to +2 were tried. The screened hybrid is a single point on HSE06's structure. It is r²SCAN with a share of exact exchange that follows the sheet's calculated screening, from 6% at short range to 100% at long range. Spin–orbit coupling is only in the values that name it, which are single points with any moment along the normal. Each listed charge's lowest state in the main cell was tested by our DFT code's search for lower electronic states. A charged cell is corrected to a lone defect by our own form of the dielectric-slab correction (after Komsa and others, Phys. Rev. X 4, 031044), with r²SCAN+rVV10's static polarisabilities and the far atoms' potentials.", "lab_check_and_known_error": "This kind missed its lab check for levels, sites and ionisation energies, and passed it for the type of doping. The levels were measured by tunnelling in Mo and W dichalcogenides on substrates, while these sheets are free, and are themselves uncertain by 0.1 to 0.35 eV. With spin–orbit shifts added, HSE06's one-electron levels missed 21 measured depths by 0.30 eV on average (14% of the gap, against a mark of 10%), mostly by being shallower, and ordered 87% of clearly different pairs rightly. Its charge transition levels missed 12 by 0.29 eV (15%), the screened hybrid's by 0.27 (14%), and both ordered only 55% rightly. HSE06 had the measured type of doping in 24 of 26 cases, and the site, shape or spin in 10 of 14, some of them measured on thicker crystals, and two hosts' ionisation energies missed by 3% on average. Before doubtful measurements were set aside those were 25 of 29, 10 of 15 and, for three hosts, 6%. No formation energy was checked against a measurement. In r²SCAN+rVV10, and mostly in Mo and W dichalcogenides, a cell about twice as large moved formation energies and levels by 0.02 eV on average (under 1% of the mean energy or gap), though a shallow carrier's can move by 0.2. In that functional VASP repeated 49 formation energies to 0.02 eV on average (0.7% of their mean size), and 99 levels to under 0.01 eV (0.3% of the gap). In 59 cases from across this kind, a search with three times the starts found an HSE06 state that was over 0.1 eV lower (4% of a typical gap) at 10 of 195 charges, by up to 0.85 eV, though at none in a Mo or W dichalcogenide.", "definitions": "A defect counts as named while its guests stay near their sites and no other atom leaves its own by most of a bond. Other defects of the same atoms, such as swaps, weren't searched in full. Charge transition levels are thermodynamic, between the lowest shapes and spins found at each charge, and include the weakly screened energy of charging a sheet in vacuum. Of the band gaps, only the screened hybrid's and G₀W₀'s have that energy too, so a level just beyond another method's edge (a negative depth) can be inside a free sheet's gap. The screened hybrid's depths can be a few tenths of an eV too large, as its gap is mostly wider than G₀W₀'s and lacks spin–orbit coupling. A substrate or a dielectric would narrow the gap, and make donors and acceptors shallower. A carrier spreads over the cell if its mean weight on the outer half of the atoms is over 60% of that on all. A charge that is only such a carrier isn't counted, and a method that doesn't hold a charge has no value for its levels. A defect that is positive at mid-gap acts as a donor, and one that is negative as an acceptor, while a neutral one may still be a deep trap. There two charges are given where a level lies within 0.1 eV, and a neutral defect's spread carrier counts as given up. The screening length is 2π times the in-plane polarisability. One-electron levels are Kohn–Sham eigenvalues above that method's valence band, aligned by the far atoms with no charge correction. They're among the ten bands on either side of the last filled one, less those that spread over the cell. Without spin or spin–orbit coupling each holds two electrons. HSE06's solid reservoirs have r²SCAN+rVV10's cells, which are scaled to its own minimum unless they hold layers, chains or molecules. In a limit that is rich in one of the host's elements, the monolayer sets the other's, and no further compound is considered. A method in which the monolayer is unstable against its elements has no such limits. Heights count from the bent sheet, and nearest atoms are in Å from the defect's middle, with z along the normal. Moments are Hirshfeld's. A small v is a vacancy.", "notes": ["In HSE06 and r²SCAN+rVV10 neutral Mo_i is metastable, since the same atoms are lower as another defect, which is described at the end. No barrier between them was calculated, and no other neutral value is of that form.", "In HSE06 the level to the charge +2 lies well inside the valence band, and isn't listed.", "In HSE06 the level to the charge -2 lies well inside the conduction band, and isn't listed."], "host_values": {"lattice_constants_Å": {"HSE06": [3.087], "r²SCAN+rVV10": [3.109], "rev-vdW-DF2": [3.107]}, "bonds_in_HSE06_Å": {"Mo–S": [2.37]}, "band_gap_eV": {"HSE06": 2.5, "screened hybrid": 3.01, "r²SCAN+rVV10": 2.03, "rev-vdW-DF2": 1.81, "r²SCAN+rVV10 with spin–orbit coupling": 1.92}, "valence_band_from_the_vacuum_eV": {"HSE06": -6.28, "screened hybrid": -6.58, "r²SCAN+rVV10": -6.1, "rev-vdW-DF2": -6.07, "r²SCAN+rVV10 with spin–orbit coupling": -6.03}, "static_screening_length_in_r²SCAN+rVV10_Å": 41.1, "formation_energy_eV_per_formula_unit": {"HSE06": -2.88, "r²SCAN+rVV10": -2.73, "rev-vdW-DF2": -2.64}}, "formation_energy_when_neutral_eV": {"caution": "Some of these results are doubtful; see the notes after them.", "from bcc Mo": {"HSE06": 5.17, "r²SCAN+rVV10": 5.03, "rev-vdW-DF2": 4.94}, "Mo-rich": {"HSE06": 5.17, "r²SCAN+rVV10": 5.03, "rev-vdW-DF2": 4.94}, "S-rich": {"HSE06": 8.05, "r²SCAN+rVV10": 7.76, "rev-vdW-DF2": 7.58}, "notes_on_the_results": {"caution": ["At the charge 0 the same atoms were 1.8 eV lower as another defect, in HSE06, which isn't counted."]}}, "energy_released_as_the_free_neutral_atom_joins_the_sheet_eV": {"HSE06": 0.1, "r²SCAN+rVV10": 0.96, "rev-vdW-DF2": 1.82}, "charge_with_the_Fermi_level_at_mid_gap": {"HSE06": "0", "screened hybrid": "0", "r²SCAN+rVV10": "0", "rev-vdW-DF2": "0"}, "charges_stable_within_the_gap": {"HSE06": [1, 0, -1], "screened hybrid": [1, 0, -1]}, "charge_transition_levels": [{"transition": "(+1/0)", "caution": "Some of these results are doubtful; see the notes after them.", "from_the_vacuum_eV": {"HSE06": -6.02, "screened hybrid": -6.02, "r²SCAN+rVV10": -5.98, "rev-vdW-DF2": -6.04, "r²SCAN+rVV10 with spin–orbit coupling": -5.98}, "above_the_valence_band_eV": {"HSE06": 0.27, "screened hybrid": 0.55, "r²SCAN+rVV10": 0.13, "rev-vdW-DF2": 0.02, "r²SCAN+rVV10 with spin–orbit coupling": 0.05}, "below_the_conduction_band_eV": {"HSE06": 2.23, "screened hybrid": 2.46, "r²SCAN+rVV10": 1.9, "rev-vdW-DF2": 1.79, "r²SCAN+rVV10 with spin–orbit coupling": 1.87}, "notes_on_the_results": {"caution": ["At the charge 0 the same atoms were 1.8 eV lower as another defect, in HSE06, which isn't counted."]}}, {"transition": "(0/-1)", "caution": "Some of these results are doubtful; see the notes after them.", "from_the_vacuum_eV": {"HSE06": -4.0, "screened hybrid": -4.01, "r²SCAN+rVV10": -4.04, "rev-vdW-DF2": -4.08, "r²SCAN+rVV10 with spin–orbit coupling": -4.04}, "above_the_valence_band_eV": {"HSE06": 2.29, "screened hybrid": 2.56, "r²SCAN+rVV10": 2.06, "rev-vdW-DF2": 1.99, "r²SCAN+rVV10 with spin–orbit coupling": 1.99}, "below_the_conduction_band_eV": {"HSE06": 0.21, "screened hybrid": 0.45, "r²SCAN+rVV10": -0.03, "rev-vdW-DF2": -0.18, "r²SCAN+rVV10 with spin–orbit coupling": -0.06}, "notes_on_the_results": {"caution": ["At the charge 0 the same atoms were 1.8 eV lower as another defect, in HSE06, which isn't counted."]}}], "agreement_of_the_methods": "HSE06, r²SCAN+rVV10 and rev-vdW-DF2 agree on the sign of the formation energy from the elements, and span 0.23 eV, or 4% of the largest. HSE06, screened hybrid, r²SCAN+rVV10 and rev-vdW-DF2 agree on its charge at mid-gap. From the vacuum, the 4 functionals' (+1/0) levels span 0.06 eV, or 2% of HSE06's gap. From the vacuum, the 4 functionals' (0/-1) levels span 0.08 eV, or 3% of HSE06's gap.", "states": [{"charge": 1, "method": "HSE06", "net_spin_μB": 1, "structure": "One Mo lies 1.08 Å along the normal from a site of Mo, with 7 Mo at 2.16 and 3.33 (×6) Å and 3 S at 2.26 Å. From it, that site's other neighbours are 3 S at 3.57 Å. One Mo lies 1.07 Å along the normal from a site of Mo, with 7 Mo at 2.16 and 3.33 (×6) Å and 3 S at 2.26 Å.", "largest_moments_μB": ["Mo 0.13", "Mo 0.13", "Mo 0.12", "Mo 0.12", "Mo 0.12", "Mo 0.12", "S 0.05"], "Bader_charges_e": ["Mo +0.97", "Mo +0.97"], "one_electron_levels_in_the_gap_eV": {"HSE06": ["0.10 (×2): up, filled, 73% on Mo, 27% on S", "0.19: up, filled, 58% on Mo, 42% on S", "2.00 (×2): up, empty, 72% on Mo, 28% on S", "2.34: up, empty, 57% on Mo, 44% on S", "2.45: up, empty, 75% on Mo, 25% on S", "0.16 (×2): down, filled, 72% on Mo, 28% on S", "0.81: down, empty, 59% on Mo, 41% on S", "1.99 (×2): down, empty, 72% on Mo, 28% on S"], "r²SCAN+rVV10 with spin–orbit coupling": ["0.00: filled", "0.05: filled", "0.11: filled", "0.14 (×2): filled", "0.43: empty", "1.39 (×2): empty", "1.43 (×2): empty"]}, "charge_correction_eV": 0.82, "nearest_atoms": ["Mo 0.00 0.00 -1.09", "Mo 0.00 0.00 1.06", "S 0.00 2.15 1.75", "S 0.00 2.15 -1.77", "S 1.86 -1.08 1.75", "S 1.86 -1.08 -1.77", "S -1.86 -1.08 1.75", "S -1.87 -1.08 -1.77", "Mo -3.15 -0.04 -0.01", "Mo 3.14 -0.04 -0.01", "Mo -1.61 -2.71 -0.01", "Mo 1.54 2.74 -0.01", "Mo -1.55 2.74 -0.01", "Mo 1.60 -2.71 -0.01", "S 3.09 1.79 1.53", "S 3.10 1.79 -1.55", "S -3.10 1.79 1.53", "S 0.00 -3.58 1.54", "S -3.10 1.79 -1.55", "S 0.00 -3.58 -1.55"]}, {"charge": 0, "method": "HSE06", "net_spin_μB": 0, "structure": "One Mo lies 1.09 Å along the normal from a site of Mo, with 7 Mo at 2.17 and 3.31 (×6) Å and 3 S at 2.26 Å. From it, that site's other neighbours are 3 S at 3.60 Å. One Mo lies 1.09 Å along the normal from a site of Mo, with 7 Mo at 2.17 and 3.31 (×6) Å and 3 S at 2.26 Å.", "Bader_charges_e": ["Mo +1.00", "Mo +1.00"], "one_electron_levels_in_the_gap_eV": {"HSE06": ["0.30 (×2): filled, 72% on Mo, 28% on S", "0.45: filled, 59% on Mo, 41% on S", "2.23 (×2): empty, 72% on Mo, 28% on S"], "r²SCAN+rVV10 with spin–orbit coupling": ["0.21 (×2): filled", "0.29 (×2): filled", "0.40 (×2): filled", "1.62 (×2): empty", "1.66 (×2): empty"]}, "nearest_atoms": ["Mo 0.00 0.00 -1.09", "Mo 0.00 0.00 1.09", "S 0.00 2.14 1.80", "S 0.00 2.14 -1.80", "S 1.85 -1.07 1.80", "S 1.85 -1.07 -1.80", "S -1.86 -1.07 1.80", "S -1.86 -1.07 -1.80", "Mo 3.13 -0.04 0.00", "Mo 1.53 2.73 0.00", "Mo -3.13 -0.03 0.00", "Mo -1.60 -2.69 0.00", "Mo -1.54 2.73 0.00", "Mo 1.59 -2.70 0.00", "S 3.09 1.78 1.54", "S 3.09 1.78 -1.54", "S -3.09 1.78 -1.54", "S 0.00 -3.57 1.54", "S -3.09 1.78 1.54", "S 0.00 -3.57 -1.54"]}, {"charge": -1, "method": "HSE06", "net_spin_μB": 1, "structure": "One Mo lies 1.11 Å along the normal and 0.05 Å sideways from a site of Mo, with 7 Mo at 2.22, 3.29 (×2), 3.33 (×2) and 3.38 (×2) Å and 3 S at 2.25 Å. From it, that site's other neighbours are 3 S at 3.59 and 3.63 (×2) Å. One Mo lies 1.11 Å along the normal and 0.06 Å sideways from a site of Mo, with 7 Mo at 2.22, 3.29 (×2), 3.33 (×2) and 3.38 (×2) Å and 3 S at 2.25 Å.", "largest_moments_μB": ["Mo 0.37", "Mo 0.37"], "Bader_charges_e": ["Mo +0.94", "Mo +0.93"], "one_electron_levels_in_the_gap_eV": {"HSE06": ["0.41: up, filled, 70% on Mo, 30% on S", "0.58: up, filled, 72% on Mo, 28% on S", "0.70: up, filled, 59% on Mo, 41% on S", "1.60: up, filled, 73% on Mo, 27% on S", "0.63: down, filled, 69% on Mo, 31% on S", "0.70: down, filled, 61% on Mo, 39% on S", "0.75: down, filled, 72% on Mo, 28% on S"], "r²SCAN+rVV10 with spin–orbit coupling": ["0.40: filled", "0.51: filled", "0.55: filled", "0.64 (×2): filled", "0.67: filled", "1.60: filled"]}, "charge_correction_eV": 0.78, "nearest_atoms": ["Mo 0.00 0.00 -1.11", "Mo 0.00 0.00 1.11", "S 1.88 -1.02 1.81", "S 1.88 -1.02 -1.81", "S -1.88 -1.02 1.81", "S -1.88 -1.02 -1.82", "S 0.00 2.16 -1.76", "S 0.00 2.16 1.76", "Mo 3.14 0.02 0.00", "Mo -3.14 0.02 0.00", "Mo -1.62 -2.64 0.00", "Mo 1.62 -2.64 0.00", "Mo -1.54 2.79 0.00", "Mo 1.55 2.79 0.00", "S 0.00 -3.49 1.54", "S 0.00 -3.49 -1.54", "S -3.09 1.84 -1.54", "S -3.09 1.84 1.54", "S 3.09 1.84 -1.54", "S 3.09 1.84 1.54"]}], "the_same_neutral_atoms_as_another_defect": {"lower_by_eV": {"HSE06": 1.75, "r²SCAN+rVV10": 1.64}, "method": "HSE06", "net_spin_μB": 0, "structure": "One S lies 2.17 Å outwards and 0.40 Å sideways from a site of S, with 1 Mo at 2.11 Å. From it, that site's other neighbours are 3 Mo at 3.90 and 4.37 (×2) Å. One Mo lies 0.37 Å outwards and 0.70 Å sideways from a site of S, with 3 S at 2.11 and 2.44 (×2) Å and 4 Mo at 2.61 (×2), 3.02 and 3.43 Å."}, "run_times": ["r²SCAN+rVV10 single point in our DFT code (48 atoms): 12 s on 4 vCPUs (AMD EPYC).", "r²SCAN+rVV10 rough relaxations of the search, up to eight in turn, in our DFT code, 16 runs (49 atoms): 107 to 2,103 s each on 4 vCPUs (AMD EPYC, Intel Xeon).", "relaxations with a learned potential, and not DFT (49 atoms): 14 s on one shared H100.", "relaxations with the learned potential PET-MAD, and not DFT (49 atoms): 129 s on 16 vCPUs (Intel Xeon).", "r²SCAN+rVV10 single point in our DFT code, 7 runs (108 to 109 atoms): 25 to 109 s each on 16 vCPUs (AMD EPYC, Intel Xeon).", "r²SCAN+rVV10 relaxation in our DFT code, 8 runs (109 atoms): 44 to 323 s each on 16 vCPUs (AMD EPYC, Intel Xeon).", "HSE06 single point in our DFT code (108 atoms): 11 s on one H200.", "HSE06 relaxation in our DFT code, 10 runs (109 atoms): 10 to 26 s each on one H100.", "r²SCAN+rVV10 search for a lower electronic state in our DFT code, 6 runs (109 atoms): 208 to 1,225 s each on 16 vCPUs (AMD EPYC, Intel Xeon).", "HSE06 search for a lower electronic state in our DFT code, 6 runs (109 atoms): 31 to 73 s each on one H100.", "screened hybrid single point in our DFT code (108 atoms): 22 s on one H200.", "screened hybrid single point with a search for a lower electronic state in our DFT code, 5 runs (109 atoms): 40 to 92 s each on one H100.", "rev-vdW-DF2 single point in our DFT code (108 atoms): 20 s on 16 vCPUs (AMD EPYC).", "rev-vdW-DF2 relaxation with a search for a lower electronic state in our DFT code, 5 runs (109 atoms): 39 to 290 s each on 16 vCPUs (AMD EPYC, Intel Xeon).", "r²SCAN+rVV10 spin–orbit single point in our DFT code (108 atoms): 13 s on one H200.", "r²SCAN+rVV10 spin–orbit single point with a search for a lower electronic state in our DFT code, 5 runs (109 atoms): 18 to 33 s each on one H100."]}